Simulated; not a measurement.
{"formula": "Rb2TlAlSb2", "space_group": "Ibam", "property": "refractive index and optical absorption", "method": {"name": "r²SCAN+rVV10 by independent particles, moved to HSE06's gap, without excitons, local fields, phonons or spin–orbit coupling", "program": "dft", "known_error": "In our tests on 54 crystals with direct gaps over 1.2 eV, it missed the refractive index measured below the gap by 3% on average, while Abbe numbers were about a quarter too high, and absorption near the edge was often only half the measured."}, "notes": ["If p, d or f levels of Tl and Sb form a band edge, spin–orbit coupling mixes them, which can brighten a weak or forbidden transition, though not one that parity forbids, and can shrink the spread between polarisations.", "Coordinates of k are in the reciprocal axes of the conventional cell."], "caution": "Some of these results are doubtful; see the notes after them.", "structure": {"cell": {"a": 7.584, "b": 16.089, "c": 7.044}, "sites": [["Rb", "8j", 0.2184, 0.168, 0], ["Tl", "4a", 0, 0, 0.25], ["Al", "4b", 0.5, 0, 0.25], ["Sb", "8j", 0.1842, 0.4011, 0]], "relaxed_in": "r²SCAN+rVV10", "starting_structure": "a calculated one from the Alexandria database"}, "values": {"refractive_index_at_long_wavelengths": 3.27, "electronic_permittivity": 10.7, "refractive_index_at_589_nm": 4.59, "refractive_index_at_589_nm_by_polarisation": {"along a": 5.43, "along b": 3.5, "along c": 4.69}, "birefringence_at_long_wavelengths": 0.67, "birefringence_at_589_nm": 1.924, "abbe_number": null, "onset_of_direct_absorption_at_1_per_μm_eV": 1.17, "onset_above_band_gap_eV": 0.81, "onset_of_direct_absorption_at_10_per_μm_eV": 1.96, "direct_absorption_at_589_nm_per_μm": 30, "efficiency_of_an_ideal_solar_cell_0.5_μm_thick_by_direct_absorption_percent": 4.8}, "ground_state": {"method": "r²SCAN+rVV10", "program": "dft", "energy_above_hull_meV_per_atom": 30, "magnetic_order": "none"}, "notes_on_the_results": {"notes": ["Every transition is moved up by 0.16 eV, which makes the least direct gap 0.87 eV, as in HSE06. The band gap in HSE06 is 0.36 eV, and without phonons nothing is absorbed between the two.", "The transition across r²SCAN+rVV10's least direct gap, at a point near k = (0.5, 0.5, 0.33), is weak: its Kane energy 2|p|²/m is 0.01 eV, as a mean over polarisations (0.04 along a, 0.00 along b and 0.00 along c). The first transition at that point whose mean Kane energy is 1 eV or more lies 1.44 eV higher.", "Direct absorption that is under 1 per μm, but can still matter in a thick piece, begins at the least direct gap of 0.87 eV.", "Some polarisation reaches 1 per μm at 1.15 eV, and at 1.28 eV all of them do, a spread of 0.12 eV. By axis, it is first reached at 1.16 eV along a, 1.15 eV along b and 1.28 eV along c.", "Up to 8 eV, the mean ε₂, smoothed by 0.1 eV, has peaks of 18 at 2.6 eV and 13 at 3.7 eV.", "Light of 589 nm lies above the direct gap, so the index there is the real part of a complex one, which we haven't tested and which can change fast with the wavelength. The mean index doesn't rise from 656 nm to 486, where it is 4.18 and 3.91, so it has no Abbe number.", "Sunlight (AM1.5G) offers 67.4 mA/cm² above the band gap of 0.36 eV, of which a film 500 nm thick on a mirror, with no reflection at its front, absorbs 43.7 by direct transitions. With only the radiative loss of a perfect absorber with that gap, a film's efficiency would be 4.8%. With so indirect a gap a real film also absorbs with a phonon's help, as silicon does, and could be far more efficient.", "Spin–orbit coupling, which is left out, narrows the least direct gap by 0.09 eV, and may move the onsets by as much.", "The onsets share the error of HSE06's gap. In our tests on 27 semiconductors to which it gave under 1 eV, HSE06 missed the measured gap by 0.2 eV on average.", "The remaining notes are on the crystal's structure and ground state.", "In r²SCAN+rVV10, a gap as narrow as this crystal's is often half the real one, or less."]}, "run_times": {"this_property": ["HSE06 single point with band energies, 3 runs (12 atoms, 32 k-points): from 25 s (bands at 8 k-points) to 55 s (bands at 10 k-points) on 16 vCPUs (Intel Xeon), summing to 1.9 min.", "r²SCAN+rVV10 single point with independent-particle optics (12 atoms, 75 k-points, 138 bands, k·p interpolation between the k-points): 2.0 min on 4 vCPUs (Intel Xeon).", "r²SCAN+rVV10 single point with independent-particle optics (12 atoms, 75 k-points, 1 k-point for the optics, 21 empty bands): 74 s on 4 vCPUs (Intel Xeon).", "Together these used 43 vCPU-minutes."]}}